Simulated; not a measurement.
{"formula": "YbIr3B2", "space_group": "P6/mmm", "property": "Mössbauer parameters", "of": {"nucleus": "193Ir"}, "method": {"name": "r²SCAN", "program": "dft", "known_error": "These runs use the DFT code's usual PAW data, as the ground state did."}, "notes": ["The hyperfine field rests on the calculated magnetic order, leaves out its orbital and dipolar parts, which can be as large, and isn't given as a value. It has hardly been tested at this nucleus, and may be several times off.", "Spin–orbit coupling is left out, which can move the gradients at and beside Yb and Ir. In our tests it moved some heavy elements' by next to nothing, and Bi's in Bi₂Se₃ by over half.", "The gradients are those of the magnetic state, whose order, uneven filling of the orbitals or slight distortion can give a site a gradient or an asymmetry that the structure's symmetry forbids.", "Where the asymmetry is near 1, the signs and Vzz's axis say little.", "The remaining notes are on the crystal's structure and ground state.", "r²SCAN binds trivalent Yb too weakly, by about 0.6 eV for each Yb atom beyond its usual error, and divalent YbCl₂ by 0.4, in our tests against measurement. It also puts Yb's filled 4f levels too high, which narrows the gap of a compound of divalent Yb or closes it."], "caution": "The crystal's structure or ground state is in some doubt; see the notes after the results.", "values": {"sites": {"Ir": {"isomer_shift_mm_per_s": -0.18, "quadrupole_splitting_mm_per_s": -0.84, "Vzz_1e21_V_per_m2": -4.95, "asymmetry": 0.83, "Vzz_axis": "at right angles to c", "contact_hyperfine_field_T": null}}}, "structure": {"cell": {"a": 5.589, "c": 2.934}, "sites": [["Yb", "1a", 0, 0, 0], ["Ir", "3g", 0.5, 0, 0.5], ["B", "2c", "1/3", "2/3", 0]], "relaxed_in": "r²SCAN", "starting_structure": "a calculated one from the Materials Project"}, "ground_state": {"method": "r²SCAN", "program": "dft", "energy_above_hull_meV_per_atom": 0, "magnetic_order": "antiferromagnetic", "kind_of_order_is_decided_in_this_method": false}, "notes_on_the_results": {"notes": ["The parameters are for atoms at rest. Velocities are for the γ ray of 73 keV. The splitting has the sign of eQVzz, for the ground level's tabulated quadrupole moment Q of +751 mb (Stone, IAEA, INDC(NDS)-0833, 2021).", "At Ir, a coarser mesh of k-points changes the quadrupole splitting by 0.07 mm/s.", "At Ir the calculation gives a contact hyperfine field of size 0.0 to 0.6 T.", "By Löwdin's projections in the DFT code, Ir's d orbitals hold 7.85 electrons, and dxy + dx²−y² − (dxz + dyz)/2 − dz² is +0.27, with z along the axis of Vzz. These counts move charge from anions to cations, so they compare only between sites with like neighbours, and to about 0.03 electron. A positive imbalance makes Vzz more positive, but uneven p orbitals, which aren't counted, often outweigh it.", "The isomer shift is against Ir metal, from the density at the nucleus by a straight line that is fitted to the measured shifts of 7 sites. So few sites make the known error itself unsure, and five of them are complex ions, which we calculated in salts of our own choice.", "The remaining notes are on the crystal's structure and ground state.", "The magnetic order is undecided, since the lowest states are too close to rank with confidence. DFT often gives a metal weak moments that the real one lacks, so this one's may not be real."]}, "run_times": {"this_property": ["r²SCAN single point with electric field gradients (12 atoms, 1,190 k-points, spin-polarised): 2.1 min on 16 vCPUs (Intel Xeon).", "r²SCAN single point with electric field gradients on a coarser k-mesh as a check (12 atoms, 560 k-points, spin-polarised): 5.4 min on 4 vCPUs (Intel Xeon).", "r²SCAN single point (12 atoms, 850 k-points, spin-polarised): 1.9 min on 16 vCPUs (AMD EPYC).", "Together these used 86 vCPU-minutes."]}}